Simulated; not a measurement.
{"material": "amorphous Zr₀.₈P₀.₂O₁.₂₈N₀.₅₅ on GaN", "family": "amorphous insulators on GaN and silicon carbide", "design": {"channel": "GaN", "host": "Zr", "guest": "P", "share": 0.2, "nitrogen": 0.3}, "what": "one cell of amorphous Zr₀.₈P₀.₂O₁.₂₈N₀.₅₅", "formula": "Zr28N19O45P7", "method": "Quenched from the melt with the learned potential PET-MAD, which also gave the vibrations, and relaxed with its cell in r²SCAN (our DFT code). The gap with vibrations is from one snapshot, so its difference from the gap at rest is noisy. A gap is at Γ. It passes over one filled level for every 20 anions, and up to as many empty ones that are spread over fewer than ten atoms. The optical permittivity is from r²SCAN in VASP.", "check_against_measurements": {"summary": "Barriers for holes were compared with 18 photoemission values from three groups, mostly of simple oxides on GaN. A change of insulator within one group's values was 0.63 eV off, against 1.03 eV for predicting no change, but among the metal oxides alone it was hardly better than predicting no change. Barriers for electrons failed the same check (1.6 eV off, no better than no change), and oxynitrides, the interface's own dipole and the other properties are unchecked.", "properties": {"barrier for holes": {"bar": "missed, with an error in a change of 0.63 eV, where 0.5 was allowed and predicting no change gives 1.03", "least_change_taken_as_resolved": "0.65 eV"}}, "failed": {"barrier for electrons": "an error in a change of 1.63 eV, against a bar of 0.50 and 1.60 for predicting no change"}}, "known_limit": "Against 12 measured cases on GaN and SiC, ten of this method's conduction edges were within about 0.8 eV, as often high as low. MgO's was about 3 eV too low, and that of an oxide of Al and Ti 1.5 eV too high. So a change in the barrier for electrons between insulators was no better than predicting none.", "caveats": ["By our own rule, a cell is partly crystallised if its cations' strongest Bragg peak is over half a perfect crystal's. Glassy ones have 0.15 to 0.4 of it, and some lie between.", "The hybrid's gaps of these glasses can miss those of real films by about 2 eV either way. Silica's is 9.9 eV against a measured 8.9 (Afanas'ev and Stesmans, 2000), and MgO's barriers on GaN are 2.3 eV for holes and 0.1 for electrons, against a measured 1.2 and 2.8 (Supardan and colleagues, 2019)."], "quench_ps": 14.4, "partly_crystallised": false, "density_g_cm3": 4.889, "optical_permittivity_zz": 4.848, "gap_ev": {"r2scan": 3.386, "hse06": 4.286, "dielectric_dependent_pbe0": 4.674, "dielectric_dependent_pbe0_with_vibrations": 4.401}, "cations": {"P": {"anions_around": 4.0, "median_bond_angstrom": 1.594}, "Zr": {"anions_around": 6.25, "median_bond_angstrom": 2.167}}, "largest_force_left_ev_angstrom": 0.047, "structure_from_learned_potential": {"lattice_angstrom": [[10.886, 0.0, 0.0], [0.0, 10.886, 0.0], [0.0, 0.0, 10.886]], "sites_fractional": [["Zr", 0.2215, 0.3127, 0.7395], ["O", 0.1398, 0.4358, 0.8794], ["N", 0.9109, 0.9583, 0.7264], ["P", 0.3987, 0.8484, 0.2873], ["P", 0.8121, 0.3861, 0.1203], ["O", 0.0826, 0.5116, 0.3465], ["Zr", 0.6605, 0.1581, 0.9873], ["Zr", 0.0981, 0.0199, 0.7923], ["O", 0.4338, 0.4409, 0.9646], ["O", 0.2143, 0.3984, 0.1441], ["Zr", 0.2811, 0.561, 0.8965], ["N", 0.9287, 0.9868, 0.4611], ["O", 0.5619, 0.5899, 0.71], ["Zr", 0.002, 0.6227, 0.0146], ["N", 0.2058, 0.889, 0.7078], ["O", 0.7108, 0.9764, 0.0436], ["O", 0.4059, 0.0792, 0.5833], ["Zr", 0.8921, 0.5621, 0.3676], ["O", 0.5969, 0.2864, 0.6628], ["N", 0.2577, 0.1592, 0.1473], ["Zr", 0.5249, 0.7444, 0.8233], ["Zr", 0.1014, 0.3849, 0.4805], ["O", 0.6785, 0.4441, 0.1442], ["N", 0.4827, 0.1613, 0.8849], ["O", 0.5362, 0.8071, 0.3151], ["N", 0.7533, 0.1035, 0.5847], ["N", 0.4854, 0.9096, 0.7428], ["O", 0.9342, 0.0241, 0.2036], ["Zr", 0.0902, 0.0447, 0.0999], ["O", 0.8759, 0.3979, 0.2493], ["Zr", 0.5639, 0.4022, 0.8148], ["N", 0.71, 0.7797, 0.8283], ["P", 0.8243, 0.0798, 0.7182], ["O", 0.9308, 0.5831, 0.8329], ["P", 0.7732, 0.0052, 0.4677], ["Zr", 0.3317, 0.1586, 0.4295], ["Zr", 0.5446, 0.0952, 0.724], ["Zr", 0.5312, 0.5548, 0.063], ["O", 0.9853, 0.2127, 0.4428], ["Zr", 0.9322, 0.8249, 0.2272], ["O", 0.1121, 0.8711, 0.1605], ["N", 0.7277, 0.8731, 0.5064], ["Zr", 0.5758, 0.4082, 0.3369], ["Zr", 0.2553, 0.5525, 0.2689], ["Zr", 0.6386, 0.7026, 0.4646], ["Zr", 0.912, 0.8057, 0.5669], ["O", 0.6414, 0.5577, 0.9161], ["O", 0.4607, 0.265, 0.3688], ["N", 0.2969, 0.6675, 0.7236], ["O", 0.456, 0.7349, 0.5336], ["O", 0.4429, 0.5042, 0.2298], ["N", 0.4151, 0.9177, 0.1554], ["N", 0.7894, 0.2394, 0.1134], ["N", 0.3075, 0.7363, 0.2682], ["O", 0.2522, 0.2733, 0.5584], ["O", 0.1533, 0.0542, 0.4092], ["Zr", 0.7643, 0.6165, 0.7507], ["P", 0.0394, 0.0839, 0.4845], ["O", 0.1875, 0.1712, 0.8426], ["O", 0.8887, 0.2104, 0.7342], ["Zr", 0.9407, 0.3983, 0.8333], ["O", 0.6883, 0.3201, 0.9095], ["N", 0.1495, 0.7211, 0.8944], ["N", 0.7975, 0.6538, 0.569], ["O", 0.9421, 0.6363, 0.1912], ["O", 0.2738, 0.5095, 0.4651], ["O", 0.7836, 0.4282, 0.7246], ["O", 0.9894, 0.0283, 0.947], ["O", 0.5429, 0.5102, 0.4824], ["O", 0.7075, 0.5854, 0.3378], ["O", 0.047, 0.2303, 0.1764], ["O", 0.9174, 0.7885, 0.0205], ["O", 0.2027, 0.2876, 0.3379], ["O", 0.7196, 0.3056, 0.4031], ["N", 0.7197, 0.0628, 0.3434], ["O", 0.7542, 0.825, 0.2271], ["O", 0.08, 0.1008, 0.618], ["Zr", 0.3695, 0.8904, 0.6036], ["Zr", 0.8603, 0.186, 0.2744], ["O", 0.2377, 0.9669, 0.9773], ["N", 0.7191, 0.0664, 0.8193], ["O", 0.1867, 0.6151, 0.09], ["N", 0.4185, 0.6935, 0.9809], ["Zr", 0.7714, 0.307, 0.5778], ["O", 0.0674, 0.382, 0.6695], ["Zr", 0.6274, 0.9545, 0.2104], ["Zr", 0.8198, 0.9031, 0.9104], ["Zr", 0.3846, 0.0804, 0.0369], ["P", 0.1718, 0.7487, 0.7489], ["N", 0.8983, 0.4413, 0.0156], ["O", 0.3693, 0.9424, 0.3937], ["O", 0.9137, 0.4279, 0.4979], ["O", 0.3672, 0.4331, 0.7413], ["P", 0.182, 0.2744, 0.1961], ["O", 0.9612, 0.7425, 0.398], ["O", 0.5443, 0.1205, 0.1312], ["Zr", 0.2667, 0.796, 0.0692], ["Zr", 0.3951, 0.5618, 0.5899], ["O", 0.0589, 0.7169, 0.6659]]}, "structure_after_r2scan": {"lattice_angstrom": [[10.521, -0.134, 0.099], [-0.134, 11.144, -0.121], [0.099, -0.121, 10.889]], "sites_fractional": [["Zr", 0.2137, 0.3107, 0.7435], ["O", 0.1388, 0.4245, 0.8822], ["N", 0.9155, 0.959, 0.7237], ["P", 0.3861, 0.8491, 0.2887], ["P", 0.8162, 0.3872, 0.1296], ["O", 0.0845, 0.5175, 0.348], ["Zr", 0.6747, 0.1583, 0.9872], ["Zr", 0.1094, 0.0117, 0.792], ["O", 0.4383, 0.4485, 0.9658], ["O", 0.2132, 0.3981, 0.1409], ["Zr", 0.2786, 0.554, 0.9021], ["N", 0.9265, 0.9882, 0.4597], ["O", 0.5619, 0.5754, 0.7214], ["Zr", 0.9944, 0.6228, 0.016], ["N", 0.2071, 0.8717, 0.7059], ["O", 0.7094, 0.9749, 0.0408], ["O", 0.4124, 0.0838, 0.5771], ["Zr", 0.8958, 0.5697, 0.373], ["O", 0.5981, 0.2838, 0.6618], ["N", 0.2598, 0.1665, 0.1384], ["Zr", 0.516, 0.7546, 0.8], ["Zr", 0.1048, 0.3935, 0.4834], ["O", 0.6758, 0.4379, 0.1454], ["N", 0.499, 0.1855, 0.888], ["O", 0.525, 0.8124, 0.3247], ["N", 0.7485, 0.0998, 0.5898], ["N", 0.477, 0.9274, 0.7498], ["O", 0.926, 0.0244, 0.2038], ["Zr", 0.0892, 0.0443, 0.1032], ["O", 0.8753, 0.4024, 0.2589], ["Zr", 0.5767, 0.3899, 0.8213], ["N", 0.7064, 0.775, 0.8176], ["P", 0.8294, 0.0777, 0.7185], ["O", 0.9228, 0.5723, 0.8393], ["P", 0.7663, 0.0035, 0.4701], ["Zr", 0.331, 0.1692, 0.4319], ["Zr", 0.55, 0.1033, 0.7216], ["Zr", 0.5434, 0.5652, 0.0555], ["O", 0.9754, 0.2136, 0.4595], ["Zr", 0.9291, 0.8269, 0.2294], ["O", 0.1098, 0.8746, 0.1575], ["N", 0.7216, 0.8736, 0.5102], ["Zr", 0.5777, 0.4184, 0.3309], ["Zr", 0.2561, 0.5538, 0.2634], ["Zr", 0.6351, 0.7056, 0.4567], ["Zr", 0.9095, 0.8117, 0.5658], ["O", 0.6658, 0.538, 0.9196], ["O", 0.4583, 0.2758, 0.3613], ["N", 0.2763, 0.6425, 0.7255], ["O", 0.4663, 0.7378, 0.5755], ["O", 0.4488, 0.5133, 0.2258], ["N", 0.4105, 0.92, 0.1605], ["N", 0.7916, 0.2427, 0.1216], ["N", 0.2964, 0.7359, 0.262], ["O", 0.2545, 0.281, 0.5576], ["O", 0.1477, 0.073, 0.3877], ["Zr", 0.7646, 0.6125, 0.7434], ["P", 0.0396, 0.0867, 0.4815], ["O", 0.2067, 0.1603, 0.8336], ["O", 0.9003, 0.2032, 0.7325], ["Zr", 0.9171, 0.3905, 0.8429], ["O", 0.732, 0.311, 0.8981], ["N", 0.1468, 0.7203, 0.9001], ["N", 0.7951, 0.6564, 0.5588], ["O", 0.9418, 0.6434, 0.1947], ["O", 0.2764, 0.5101, 0.4666], ["O", 0.7773, 0.428, 0.7123], ["O", 0.9926, 0.0221, 0.9464], ["O", 0.5406, 0.5238, 0.4765], ["O", 0.7088, 0.589, 0.3296], ["O", 0.0437, 0.2276, 0.1795], ["O", 0.905, 0.7858, 0.0215], ["O", 0.2015, 0.2953, 0.3354], ["O", 0.7152, 0.3033, 0.4048], ["N", 0.7103, 0.0596, 0.3494], ["O", 0.7439, 0.8241, 0.2288], ["O", 0.0996, 0.0875, 0.6088], ["Zr", 0.3705, 0.9004, 0.5993], ["Zr", 0.8551, 0.1871, 0.2799], ["O", 0.2416, 0.9656, 0.9732], ["N", 0.7225, 0.0619, 0.8225], ["O", 0.1906, 0.6108, 0.083], ["N", 0.4285, 0.6976, 0.9696], ["Zr", 0.7819, 0.3014, 0.5713], ["O", 0.0592, 0.3783, 0.6701], ["Zr", 0.621, 0.9544, 0.2083], ["Zr", 0.8192, 0.8987, 0.9078], ["Zr", 0.3873, 0.0868, 0.0273], ["P", 0.1631, 0.7373, 0.7517], ["N", 0.9084, 0.4423, 0.0285], ["O", 0.3484, 0.9344, 0.3988], ["O", 0.9139, 0.4337, 0.4966], ["O", 0.3709, 0.4213, 0.7435], ["P", 0.1823, 0.2773, 0.1943], ["O", 0.9689, 0.7509, 0.3982], ["O", 0.5461, 0.118, 0.1264], ["Zr", 0.2685, 0.7952, 0.0635], ["Zr", 0.396, 0.5483, 0.6027], ["O", 0.0388, 0.7145, 0.6777]]}, "run_times": ["r²SCAN and HSE06 on the channel's crystal in our DFT code (4 atoms): 11 s on 16 vCPUs (Intel Xeon).", "melt, quench and vibrations of the glass with PET-MAD, 6 runs (99 atoms): 2,165 to 2,662 s each on 4 vCPUs (AMD EPYC).", "r²SCAN relaxation of the glass in our DFT code, 6 runs (99 atoms): 220 to 356 s each on 16 vCPUs (AMD EPYC, Intel Xeon).", "levels of the glass in our DFT code, once with HSE06 and twice with dielectric-dependent PBE0, 6 runs (99 atoms): 298 to 608 s each on 16 vCPUs (Intel Xeon).", "melt and quench of the insulator on the channel with PET-MAD, 10 runs (289 atoms): 1,071 to 1,957 s each on 16 vCPUs (AMD EPYC).", "r²SCAN relaxation of the stack in our DFT code, 10 runs (379 atoms): 450 to 941 s each on 16 vCPUs (Intel Xeon)."]}